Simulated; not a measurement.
{"formula": "Cs2Cd2Te2S", "space_group": "C2/m", "property": "orbital make-up of the electronic states", "method": {"name": "r²SCAN+rVV10, with Löwdin's projections of the states", "program": "our DFT code", "known_error": "In our tests on 61 crystals, our DFT code and VASP agreed within 0.05 eV on a centre and 1 point on a share nine times in ten, but another choice of orbitals often changes a share by 10 to 60% of itself, and typically moves a centre by 0.1 eV, or by 0.3 for an early metal's d and 0.7 for a metal's p."}, "notes": ["Our DFT code projects the states on free atoms' orbitals, made orthogonal by Löwdin's method, and our own script averages over energy, so counts and shares are approximate.", "A shell's centre is the mean energy of the middle 80% of its filled states, over all its element's atoms, and its marks are the means around their 10% and 90% points. Its count includes its share of the bonds, so a formally empty shell has one too.", "In our tests against measurement (in arXiv:1505.05245 and arXiv:2007.11150), r²SCAN put the d states of Zn and Cd 1.6 to 3.2 eV too high.", "Energies are from the valence-band top, and states are counted down to −17 eV. A shell may have gaps between its marks, so its centre is a mean and needn't be a level. Weight in a distant band can pull a mark far out, and the centre too.", "The shares of the highest filled and the lowest empty state are means over any states that are degenerate with them. Those within 0.3 eV can differ, since a flatter band nearby can outweigh that state.", "The empty d shell of Cs isn't projected on, so the other atoms' shares take in part of that weight.", "These states are calculated without spin–orbit coupling, which would split Cs 5p and Te 5p.", "The remaining notes are on the crystal's structure and ground state.", "The gap in r²SCAN+rVV10 is typically 20 to 30% too narrow, by our tests.", "With spin–orbit coupling a gap in r²SCAN+rVV10 is usually too narrow, so it needn't be nearer the real one than the gap without."], "caution": "Some of these results are doubtful; see the notes after them.", "structure": {"cell": {"a": 14.638, "b": 4.642, "c": 8.9, "beta": 121.45}, "sites": [["Cs", "4i", 0.4448, 0, 0.6827], ["Cd", "4i", 0.188, 0, 0.0717], ["Te", "4i", 0.1898, 0, 0.7424], ["S", "2a", 0, 0, 0]], "relaxed_in": "r²SCAN+rVV10", "starting_structure": "a calculated one from the Alexandria database"}, "values": {"filled_shells": {"Cs 5p": {"electrons_per_atom": 6.0, "centre_eV": -8.07, "lower_mark_eV": -8.3, "upper_mark_eV": -7.7}, "Cd 4d": {"electrons_per_atom": 10.0, "centre_eV": -8.09, "lower_mark_eV": -8.4, "upper_mark_eV": -7.7}, "Te 5s": {"electrons_per_atom": 1.9, "centre_eV": -10.27, "lower_mark_eV": -10.6, "upper_mark_eV": -7.2}, "Te 5p": {"electrons_per_atom": 5.1, "centre_eV": -1.47, "lower_mark_eV": -3.7, "upper_mark_eV": -0.4}, "S 3p": {"electrons_per_atom": 5.4, "centre_eV": -1.15, "lower_mark_eV": -4.1, "upper_mark_eV": -0.3}}, "shares_within_0.3_eV_of_the_valence_band_top_percent": {"Te 5p": 51, "S 3p": 44, "Cd 4d": 3, "the rest": 3}, "shares_within_0.3_eV_of_the_conduction_band_bottom_percent": {"Te 5p": 20, "Te 5s": 5, "S 3p": 1, "the rest": 75}, "shares_of_the_highest_filled_state_percent": {"Te 5p": 58, "S 3p": 37, "Cd 4d": 3, "the rest": 2}, "shares_of_the_lowest_empty_state_percent": {"Te 5p": 18, "Te 5s": 4, "the rest": 78}}, "ground_state": {"method": "r²SCAN+rVV10", "program": "our DFT code", "energy_above_hull_meV_per_atom": 8, "magnetic_order": "none"}, "notes_on_the_results": {"notes": ["The highest energy at which Cs 5p holds most of the states is −7.80 eV, with no empty range between that and the next filled states.", "The rest of the states lies in shells that aren't named, such as most elements' outer s, or in no orbital, as between the atoms. At the conduction-band bottom it is so large that the named shells are a poor description. Most metals' empty p shells aren't projected on, so their neighbours' counts and shares take in part of that weight."]}, "run_times": {"this_property": ["Our DFT code, r²SCAN+rVV10 single point with density of states (7 atoms, 6×6×6 k-mesh, 14×14×14 k-mesh for the density of states): 40 s on 16 vCPUs (AMD EPYC)."]}}